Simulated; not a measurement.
{"formula": "La2Co2Ga", "space_group": "Immm", "property": "relaxed structure and formation energy", "method": {"name": "r²SCAN", "program": "dft", "known_error": "On magnetic metals in our tests, it missed measured formation enthalpies by 0.08 eV per atom and volumes by 2% on average. Its competing phases and elements may have used any of our builds. Put on one zero, their energies agreed within 0.13 meV per atom in nine of ten, but about one magnetic run in fifty ended in another state."}, "notes": ["A learned potential took the relaxation's first steps, and DFT finished it. No distortion of lower symmetry was looked for, except any that an order of spins or orbitals brings, so the crystal may be unstable against one.", "The hull is built from a list of measured and predicted phases of these elements, in the same method. Most of those were relaxed by a learned potential and then loosely by DFT, which in a few left the potential's cell as it was.", "In our tests the cohesive energies of 22 transition metals missed by 0.4 eV per atom on average, and a compound carries its elements' errors in proportion.", "The states at the Fermi level are averaged over about 0.1 eV.", "The formation energy is relative to double hcp La, ferromagnetic fcc Co (lower in r²SCAN than its usual form) and α-Ga.", "r²SCAN puts the magnetic metals Cr, Fe and Co too low in energy beside many of their compounds, so one that has been made can seem unstable, most of all where that element is among its competing phases. In our tests, the formation energies of CoSb, Co₂P, Zr₂Co, HfCo₂, FeGe, FeSi and Cr₃Si lay about 0.1 to 0.2 eV per atom above measured ones, but those of Pt's alloys with Cr or Fe (CrPt₃, FePt, FePt₃ and Fe₃Pt) lay about as far below.", "r²SCAN can give a metal moments that are too large, or that the real one lacks, and can choose the wrong order."], "caution": "Some of these results are doubtful; see the notes after them.", "structure": {"cell": {"a": 4.21, "b": 5.775, "c": 8.6}, "sites": [["La", "4i", 0, 0, 0.3082], ["Co", "4g", 0, 0.2259, 0], ["Ga", "2b", 0, 0.5, 0.5]], "relaxed_in": "r²SCAN", "before_relaxation": {"source": "a guess, made by putting other elements into another crystal's structure, and relaxing or resizing it with learned potentials", "space_group": "Immm", "cell": {"a": 4.101, "b": 5.698, "c": 8.66}, "sites": [["La", "4i", 0, 0, 0.3151], ["Co", "4g", 0, 0.2236, 0], ["Ga", "2b", 0, 0.5, 0.5]]}}, "values": {"formation_energy_eV_per_atom": -0.16, "energy_above_hull_meV_per_atom": 148, "cohesive_energy_eV_per_atom": 4.19, "band_gap_eV": 0.0, "states_at_fermi_level_per_eV_per_atom": 0.73, "unenhanced_sommerfeld_coefficient_mJ_per_K2_per_mol_of_atoms": 1.71, "density_g_per_cm3": 7.39, "volume_Å3_per_atom": 20.91, "magnetic_order": "antiferromagnetic", "kind_of_order_is_decided_in_this_method": true, "net_moment_μB_per_formula_unit": 0.0, "dimensions_of_bonding": 3, "is_polar": false, "nearest_neighbours_Å": {"Co–Ga": 2.48, "La–Co": 2.95}, "neighbours": {"La": "6 Co (2 at 2.95 and 4 at 3.11 Å), 5 La (1 at 3.30 and 4 at 3.71 Å) and 4 Ga (2 at 3.33 and 2 at 3.38 Å)", "Co": "2 Ga at 2.48 Å, 2 Co at 2.61 and 3.17 Å and 6 La (2 at 2.95 and 4 at 3.11 Å)", "Ga": "4 Co at 2.48 Å and 8 La (4 at 3.33 and 4 at 3.38 Å) [icosahedron]"}, "lowest_mixture_of_other_formulas": [{"formula": "La5Ga3", "space_group": "P4/ncc", "share_of_atoms": 0.533, "formation_energy_eV_per_atom": -0.557, "structure_is_from": "the Materials Project"}, {"formula": "LaCo13", "space_group": "Fm-3c", "share_of_atoms": 0.28, "formation_energy_eV_per_atom": -0.012, "structure_is_from": "the Materials Project"}, {"formula": "LaCo3", "space_group": "R-3m", "share_of_atoms": 0.187, "formation_energy_eV_per_atom": -0.036, "structure_is_from": "Alexandria"}], "energy_above_that_mixture_meV_per_atom": 148}, "notes_on_the_results": {"notes": ["Another structure of this formula, one from Alexandria in space group C2/c, lies 30 meV per atom below the crystal. That structure has a formation energy of −0.190 eV per atom and 20.3 Å³ per atom, and is listed with 10 atoms in its primitive cell. On its own mesh of k-points, that structure's gap is zero in r²SCAN.", "The relaxed crystal is itself among the listed phases, one built by analogy with a form of Nd₂Co₂Ga.", "In its magnetic order, a distortion strains the crystal by up to 0.5% and shifts atoms by up to 0.01 Å, which is averaged out in the structure that is given."]}, "run_times": {"relaxation_and_ground_state": ["The learned potential PET-OMat, first guess at the structure, which DFT may not use (5 atoms): 9 s on 4 vCPUs (Intel Xeon).", "r²SCAN single point, 10 runs (5 atoms): from 10 s (540 k-points, light settings) to 39 s (576 k-points, spin-polarised, light settings) on 4 vCPUs (AMD EPYC), summing to 3.4 min.", "r²SCAN single point, 15 runs (10 atoms): from 6 s (288 k-points, light settings) to 29 s (486 k-points, spin-polarised) on 16 vCPUs (AMD EPYC), summing to 3.7 min.", "r²SCAN relaxation, 5 runs: from 12 s (5 atoms, 576 k-points, 8 steps) to 44 s (10 atoms, 486 k-points, spin-polarised, 6 steps) on 16 vCPUs (AMD EPYC), summing to 2.1 min.", "r²SCAN single point with band energies (10 atoms, 384 k-points, bands at 294 k-points, spin-polarised): 53 s on 16 vCPUs (AMD EPYC).", "Together these used 2.0 vCPU-hours."]}}